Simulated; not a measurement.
{"formula": "K2U3O8(TeO3)2", "space_group": "P-1", "property": "electric field gradients and quadrupole couplings", "method": {"name": "r²SCAN", "program": "dft", "known_error": "In our tests on 74 crystals, 83 quadrupole couplings of various elements lay typically 10% from the measured ones, and within 25% four times in five, though small ones can be far off."}, "notes": ["The gradients are for atoms at rest. Vzz is the tensor's principal value of largest size. A coupling is the size of eQVzz/h, for the isotope's tabulated quadrupole moment Q (Stone, IAEA, INDC(NDS)-0833, 2021). A site's number counts its element's sites in the structure's order. The gradients are calculated with harder PAW data than usual, which can change the gradients at elements other than U by about a tenth.", "Spin–orbit coupling is left out, which can move the gradients at and beside U and Te. In our tests it moved some heavy elements' by next to nothing, and Bi's in Bi₂Se₃ by over half.", "The remaining notes are on the crystal's structure and ground state.", "Where empty 5f levels set the gap, that in r²SCAN can be far narrower than a hybrid functional's, and we haven't tested it against measurement.", "With spin–orbit coupling a gap in r²SCAN is usually too narrow, so it needn't be nearer the real one than the gap without."], "caution": "Some of these results are doubtful; see the notes after them.", "structure": {"cell": {"a": 6.918, "b": 7.005, "c": 7.995, "alpha": 101.92, "beta": 104.01, "gamma": 99.18}, "sites": [["K", "2i", 0.3973, 0.704, 0.8398], ["U", "1a", 0, 0, 0], ["U", "2i", 0.1673, 0.6015, 0.2377], ["Te", "2i", 0.3168, 0.1616, 0.4863], ["O", "2i", 0.0095, 0.681, 0.9758], ["O", "2i", 0.0513, 0.3971, 0.675], ["O", "2i", 0.1908, 0.9606, 0.2715], ["O", "2i", 0.2344, 0.0354, 0.933], ["O", "2i", 0.2637, 0.3575, 0.3646], ["O", "2i", 0.397, 0.6105, 0.1611], ["O", "2i", 0.4093, 0.8082, 0.5184]], "relaxed_in": "r²SCAN", "starting_structure": "a measured one from the Crystallography Open Database"}, "values": {"sites": {"K": {"Vzz_1e21_V_per_m2": -0.59, "asymmetry": 0.66, "isotope": "39K", "quadrupole_coupling_size_MHz": 0.855, "highest_NQR_line_MHz": 0.457}, "U1": {"Vzz_1e21_V_per_m2": -93.3, "asymmetry": 0.5, "Vzz_axis": "at 88° to its shortest bond (to O)"}, "U2": {"Vzz_1e21_V_per_m2": 81.5, "asymmetry": 0.04, "Vzz_axis": "towards a neighbouring O"}, "Te": {"Vzz_1e21_V_per_m2": -49.8, "asymmetry": 0.25}, "O1": {"Vzz_1e21_V_per_m2": -3.72, "asymmetry": 0.06, "isotope": "17O", "quadrupole_coupling_size_MHz": 2.3, "highest_NQR_line_MHz": 0.691}, "O2": {"Vzz_1e21_V_per_m2": 1.55, "asymmetry": 0.27, "isotope": "17O", "quadrupole_coupling_size_MHz": 0.958, "highest_NQR_line_MHz": 0.283}, "O3": {"Vzz_1e21_V_per_m2": 9.69, "asymmetry": 0.3, "isotope": "17O", "quadrupole_coupling_size_MHz": 6.0, "highest_NQR_line_MHz": 1.77}, "O4": {"Vzz_1e21_V_per_m2": -1.52, "asymmetry": 0.64, "isotope": "17O", "quadrupole_coupling_size_MHz": 0.939, "highest_NQR_line_MHz": 0.264}, "O5": {"Vzz_1e21_V_per_m2": 10.6, "asymmetry": 0.27, "isotope": "17O", "quadrupole_coupling_size_MHz": 6.58, "highest_NQR_line_MHz": 1.95}, "O6": {"Vzz_1e21_V_per_m2": -1.06, "asymmetry": 0.95, "isotope": "17O", "quadrupole_coupling_size_MHz": 0.656, "highest_NQR_line_MHz": 0.175}, "O7": {"Vzz_1e21_V_per_m2": 10.1, "asymmetry": 0.31, "isotope": "17O", "quadrupole_coupling_size_MHz": 6.23, "highest_NQR_line_MHz": 1.83}}}, "ground_state": {"method": "r²SCAN", "program": "dft", "energy_above_hull_meV_per_atom": 0, "magnetic_order": "none"}, "notes_on_the_results": {"notes": ["Where the asymmetry is near 1, Vzz's sign and axis say little."]}, "run_times": {"this_property": ["r²SCAN single point with electric field gradients (21 atoms, 120 k-points, 800 eV cutoff): 78 s on 16 vCPUs (AMD EPYC)."]}}